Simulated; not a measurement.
{"formula": "TiPd4Zn2Sn", "space_group": "P4/mmm", "property": "electric field gradients and quadrupole couplings", "method": {"name": "r²SCAN", "program": "our DFT code", "known_error": "In our tests on 74 crystals, 83 quadrupole couplings of various elements lay typically 10% from the measured ones, and within 25% four times in five, though small ones can be far off."}, "notes": ["The gradients are for atoms at rest. Vzz is the tensor's principal value of largest size. A coupling is the size of eQVzz/h, for the isotope's tabulated quadrupole moment Q (Stone, IAEA, INDC(NDS)-0833, 2021). A site's number counts its element's sites in the structure's order.", "Spin–orbit coupling is left out, which can move the gradients at and beside Sn. In our tests it moved some heavy elements' by next to nothing, and Bi's in Bi₂Se₃ by over half.", "The gradient at Pd is what is left of large parts that cancel. In our repeats of gradients over 0.3 × 10²¹ V/m² that passed our other checks, our DFT code's and VASP's sizes differed by over a quarter at 3 of 36 sites of Pd and 12 of 55 of Pt."], "caution": "Some of these results are doubtful; see the notes after them.", "structure": {"cell": {"a": 4.409, "c": 6.314}, "sites": [["Ti", "1a", 0, 0, 0], ["Pd", "4i", 0, 0.5, 0.2415], ["Zn", "1b", 0, 0, 0.5], ["Zn", "1c", 0.5, 0.5, 0], ["Sn", "1d", 0.5, 0.5, 0.5]], "relaxed_in": "r²SCAN", "starting_structure": "a calculated one from the Open Quantum Materials Database"}, "values": {"sites": {"Ti": {"Vzz_1e21_V_per_m2": 0.55, "asymmetry": 0.0, "isotope": "49Ti", "quadrupole_coupling_size_MHz": 3.28, "highest_NQR_line_MHz": 0.703}, "Pd": {"Vzz_1e21_V_per_m2": 2.85, "asymmetry": 0.17, "isotope": "105Pd", "quadrupole_coupling_size_MHz": 45.5, "highest_NQR_line_MHz": 13.6}, "Zn1": {"Vzz_1e21_V_per_m2": -3.71, "asymmetry": 0.0, "Vzz_axis": "along c", "isotope": "67Zn", "quadrupole_coupling_size_MHz": 10.9, "highest_NQR_line_MHz": 3.28}, "Zn2": {"Vzz_1e21_V_per_m2": 3.65, "asymmetry": 0.0, "Vzz_axis": "along c", "isotope": "67Zn", "quadrupole_coupling_size_MHz": 10.8, "highest_NQR_line_MHz": 3.23}, "Sn": {"Vzz_1e21_V_per_m2": 0.86, "asymmetry": 0.0}}}, "ground_state": {"method": "r²SCAN", "program": "our DFT code", "energy_above_hull_meV_per_atom": 101, "magnetic_order": "none"}, "notes_on_the_results": {"notes": ["At Ti, Pd and Sn, a coarser mesh of k-points may change the gradient by up to a quarter, or by 0.04 × 10²¹ V/m² where it is small."]}, "run_times": {"this_property": ["Our DFT code, r²SCAN single point with electric field gradients (8 atoms, 3,042 k-points): 25 s on 16 vCPUs (Intel Xeon).", "Our DFT code, r²SCAN single point with electric field gradients (8 atoms, 1,400 k-points): 61 s on 4 vCPUs (Intel Xeon).", "Together these used 11 vCPU-minutes."]}}